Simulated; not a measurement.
{"formula": "Sc3TiO6", "space_group": "P-1", "property": "core-level binding energy in X-ray photoemission", "of": {"line": "O 1s"}, "method": {"name": "HSE06 without the valence electrons' spin–orbit coupling, with a core electron taken out of one atom in a supercell of 40 atoms, and the valence electrons relaxed (ΔSCF)", "program": "dft", "known_error": "In our tests without moments, this calculation in HSE06 missed 25 measured lines of B to Ti by 0.45 eV on average, mostly on the low side."}, "notes": ["The spins were started in the crystal's ferromagnetic order, but without its U.", "Counted from the valence band's top, an energy tells as much of that top as of the atom's charge, and a spectrum that is counted from the Fermi level would lie higher.", "The sites of O are numbered as the structure lists them, and a value without a site is the mean over its atoms.", "The energies are the calculation's own, with no measured line to set their scale. In the supercell, the DFT code's search for a lower state of the electrons was off. Satellites, vibrations and surfaces are left out.", "The remaining notes are on the crystal's structure and ground state.", "The crystal's structure is within 0.1 Å of space group R-3.", "r²SCAN+U can choose the wrong magnetic order, or give one to a crystal that really has none.", "A U can give moments to a compound with one d electron that really has none, as it does the metal SrVO₃, and VO₂, whose ions really pair.", "With a U, an order of the d orbitals can distort a crystal far more than it really does."], "caution": "The crystal's structure or ground state is in some doubt; see the notes after the results.", "structure": {"cell": {"a": 6.137, "b": 6.177, "c": 6.183, "alpha": 92.14, "beta": 92.21, "gamma": 91.6}, "sites": [["Sc", "2i", 0.0604, 0.5714, 0.7546], ["Sc", "2i", 0.2471, 0.9408, 0.4324], ["Sc", "2i", 0.4313, 0.2492, 0.9384], ["Ti", "1a", 0, 0, 0], ["Ti", "1h", 0.5, 0.5, 0.5], ["O", "2i", 0.0347, 0.9004, 0.684], ["O", "2i", 0.0985, 0.3133, 0.9634], ["O", "2i", 0.1914, 0.5869, 0.4256], ["O", "2i", 0.3105, 0.9667, 0.0961], ["O", "2i", 0.4081, 0.5748, 0.8143], ["O", "2i", 0.4253, 0.1859, 0.5923]], "relaxed_in": "r²SCAN+U (U = 1.4 eV on Ti)", "starting_structure": "a calculated one from the Alexandria database"}, "values": {"binding_energy_from_the_valence_band_top_eV": 529.58, "binding_energy_from_the_valence_band_top_by_site_eV": {"O1": 529.61, "O2": 529.57, "O3": 529.55, "O4": 529.59, "O5": 529.57, "O6": 529.57}, "counted_from": "the valence band's top"}, "ground_state": {"method": "r²SCAN+U", "program": "dft", "energy_above_hull_meV_per_atom": 4, "magnetic_order": "ferromagnetic", "kind_of_order_is_decided_in_this_method": false}, "notes_on_the_results": {"notes": ["The hole leaves the supercell charged. The DFT code adds 0.56 eV for its periodic images, with the electrons' permittivity of 4.7 to 4.8 that it gives in PBEsol+U.", "The remaining notes are on the crystal's structure and ground state.", "The crystal's relaxation began in space group R-3 with 20 atoms in the primitive cell, and didn't keep that symmetry.", "The magnetic order is undecided, since the lowest states are too close to rank with confidence.", "The gap depends on the order: in r²SCAN+U and on the same k-points, another state, with opposed spins and no net moment, has a gap that is 0.16 eV wider."]}, "run_times": {"this_property": ["HSE06 single point (20 atoms, 54 k-points, spin-polarised): 14 min on 16 vCPUs (AMD EPYC).", "PBEsol+U DFPT permittivity and Born charges with their ground state (20 atoms, 90 k-points, further k-points of its own for the field's response, spin-polarised): 5.5 min on 16 vCPUs (AMD EPYC).", "pydefect, image-charge correction: 2 s on 4 vCPUs (Intel Xeon).", "HSE06 ΔSCF core-level binding energy from a ground state and a core-hole run, 6 runs (40 atoms, 3×3×3 k-mesh, spin-polarised): 31 to 48 min each on 32 vCPUs (AMD EPYC), summing to 3.8 h.", "r²SCAN+U single point (20 atoms, 54 k-points, spin-polarised): 16 s on 16 vCPUs (AMD EPYC).", "r²SCAN single point (20 atoms, 54 k-points, spin-polarised): 22 s on 16 vCPUs (AMD EPYC).", "r²SCAN ΔSCF core-level binding energy from a ground state and a core-hole run, 3 runs (40 atoms, 3×3×3 k-mesh, spin-polarised): 99 s to 3.0 min each on 16 vCPUs (AMD EPYC), summing to 7.0 min.", "r²SCAN ΔSCF core-level binding energy from a ground state and a core-hole run, with its SCF unconverged (40 atoms, 3×3×3 k-mesh, spin-polarised): 5.8 min on 16 vCPUs (AMD EPYC).", "Together these used 131 vCPU-hours."]}}